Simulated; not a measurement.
{"fragment": "H", "formula": "H", "covered_by": "O*, 16 in the cell, or 10.1 a nm²", "face": "Ru(0001)", "about": "Part of a network of reactions for the thermal atomic layer deposition of Ru on itself. The slab was cut from the crystal at rev-vdW-DF2's lattice (a = 2.711, c = 4.276 Å), and is 6.4 Å thick, with its lowest 50% of atoms held. In rev-vdW-DF2's tests of this slab with Cl, CO and an adatom, a finer k-mesh than the energies' moved an energy of adsorption by up to 0.01 eV (0.5%), a wider cell (where the site was the same) by 0.01 eV (0.6%), and more held layers by 0.07 eV (3.3%), where the percentages are of those energies' mean size.", "method": "Plane-wave PAW DFT in our DFT code. rev-vdW-DF2 made the structures and vibrations, from starts that learned potentials proposed, and r²SCAN+rVV10, optB88-vdW and RPBE are single points on those structures. optB88-vdW is close kin to rev-vdW-DF2, so their agreement shows little. RPBE has no dispersion, so it binds large fragments too weakly, to the slab and to each other. A star marks what is adsorbed. Energies are electronic, with no zero-point energy unless they say so. PET-MAD ran with D3 dispersion. The slab is Ru100, with its lowest 50 atoms held, in a cell of 1.59 nm² by 20 Å, with a dipole correction. Its k-mesh is 2×2 shifted for structures and 3×3 shifted for energies, which are extrapolated from a Gaussian smearing of 0.2 eV. Each energy had a search for lower electronic states. rev-vdW-DF2's also tested for a magnet, and the other methods have spin only where it found one. In a bond or a structure the slab's atoms are marked (s) and the layer's (l), and z is from the slab's highest atom under the layer alone. Atoms count as bonded within 1.22 times the sum of their covalent radii plus 0.1 Å, and hollows of different stacking aren't told apart. Wavenumbers are with the slab held still, so by the reduced mass the stretch of a bond to one of its atoms is too low, by up to about half where that atom is much the lighter. The layer is held still too, so the stretch of a heavy atom's bond to one of its light atoms can be several times too low. The layer's copies are spectators, and whatever the equation names is added to them. Every structure has that same count, which stay whole on the slab but are arranged anew, and its energy is taken against the layer alone, as its own search arranged it, which needn't be the lowest way. What is added can squeeze the spectators into the rest of a small cell, which can cost more than on a wide face at this coverage. Only a metal atom that is added, bare or in a complex, may bond to spectators, and not if one of its ligands is their like. Any other bond to one counts as another species, and so as another step. Whether such a layer would form, or last at a process's temperature, isn't tested here.", "the_layer_alone_in_rev-vdW-DF2": {"copies_by_their_bonds": {"O to 3 Ru": 16}}, "known_errors": ["Against 9 binding energies of H, O and small molecules on Ru, Rh and Ir, derived from measurements, the mean absolute error was 0.33 eV (29% of the mean size) in rev-vdW-DF2, 0.49 (43%) in r²SCAN+rVV10, 0.33 (29%) in optB88-vdW and 0.29 (25%) in RPBE. In rev-vdW-DF2, all of them were too strong. RPBE's error is mostly that of NH₃ and two alkanes, which it binds too weakly or not at all. In rev-vdW-DF2, 7 differences between them of over 0.2 eV (0.61 on average) were 25% off, and 100% had the right sign. So rev-vdW-DF2 missed our pass mark (0.2 eV and 25%, with differences under 50% off and 85% right in sign). Trends between faces are barely tested. No measured case had a halogen, a precursor or a large ligand, or was on Mo or a compound.", "That check is of clean faces. Among spectators only two values were checked, water's binding among O on Ru and CO's barrier to burning among O on Rh (with 0.44 of a layer, against the measured 0.5), and the mean absolute error was 0.18 eV (20% of the mean size) in rev-vdW-DF2, 0.33 (37%) in r²SCAN+rVV10, 0.18 (21%) in optB88-vdW and 0.27 (30%) in RPBE. These are too few for a pass.", "A lower arrangement may exist. A fragment that is no step's reactant has seldom had such a start.", "Of 161 random states and tops on covered faces, a search twice as long from another seed found one lower by over 0.1 eV for 29 (18%), by 1.12 eV at most, and only a higher one for 25. It found one for 1 of the 2 that had none.", "In 14 random cases with no spin in the narrower cells, VASP's r²SCAN+rVV10 gave the saddles' heights over their two ends within 0.008 eV of this program's on average (1.0% of their mean size), and 0.04 eV at worst."], "search": "The learned potential PET-MAD relaxed 56 starts, and then 32 changes to the lowest. Another learned potential relaxed the lowest again. DFT relaxed 4 of the proposed structures.", "reaction": "0.5 H2(g) → H*", "its_energy_eV": {"covered": {"rev-vdW-DF2": -0.32, "r²SCAN+rVV10": -0.5, "optB88-vdW": -0.24, "RPBE": -0.12, "range": "0.38 eV, 129% of their mean size (0.26 eV without RPBE)", "signs": "agree"}, "clean": {"rev-vdW-DF2": -0.62, "r²SCAN+rVV10": -0.73, "optB88-vdW": -0.56, "RPBE": -0.47}}, "rise_from_the_clean_face_eV": {"rev-vdW-DF2": 0.3, "r²SCAN+rVV10": 0.23, "optB88-vdW": 0.31, "RPBE": 0.36, "range": "0.13 eV, 43% of their mean size (0.08 eV without RPBE)", "signs": "agree"}, "in_rev-vdW-DF2": {"bonded": "H to 3 Ru", "bonded_on_the_clean_face": "H to 3 Ru", "bonds_to_the_slab_Å": {"H1–Ru(s)": [1.89, 1.89, 1.91]}, "bader_charge_e": -0.18, "work_function_eV": {"the_layer_alone": 6.42, "with_it": 6.36}, "wavenumbers_cm-1": "643 662 1231", "to_the_nearest_spectators_Å": ["H1–O(l) 3.05", "H1–O(l) 3.06", "H1–O(l) 3.07"], "structure_Å": "H1 0.00 0.00 1.08; Ru(s) -0.01 -1.50 -0.08; Ru(s) -1.30 0.78 -0.08; Ru(s) 1.29 0.74 -0.08; O(l) 2.66 1.49 1.14; O(l) -0.05 -3.06 1.14; O(l) -2.60 1.62 1.15"}, "notes": ["Some of the clean face's values are from a cell of another width."], "run_times": ["a search for a fragment's layers with the learned potential PET-MAD (137 atoms): 3,325 s on 16 vCPUs (AMD EPYC).", "anneals by molecular dynamics, and relaxations with a learned potential, and not DFT (116 atoms): 103 s on one shared H100.", "relaxations with a learned potential, and not DFT, 2 runs (116 to 117 atoms): 1 s each on one shared H100.", "rev-vdW-DF2 relaxation of a slab in our DFT code, 8 runs (116 to 117 atoms): 72 to 306 s each on 16 vCPUs (AMD EPYC, Intel Xeon).", "rev-vdW-DF2 single point on a slab in our DFT code, with a search for lower electronic states, 4 runs (116 to 117 atoms): 58 to 1,188 s each on 16 vCPUs (AMD EPYC).", "a search for a fragment's poses with the learned potential PET-MAD (101 atoms): 45 s on 16 vCPUs (AMD EPYC).", "a search for a fragment's poses among spectators with the learned potential PET-MAD (117 atoms): 171 s on 16 vCPUs (Intel Xeon).", "r²SCAN+rVV10 single point on a slab in our DFT code, with a search for lower electronic states, 2 runs (116 to 117 atoms): 240 to 323 s each on 16 vCPUs (AMD EPYC).", "optB88-vdW single point on a slab in our DFT code, with a search for lower electronic states, 2 runs (116 to 117 atoms): 87 to 163 s each on 16 vCPUs (AMD EPYC, Intel Xeon).", "RPBE single point on a slab in our DFT code, with a search for lower electronic states, 2 runs (116 to 117 atoms): 57 to 84 s each on 16 vCPUs (AMD EPYC, Intel Xeon).", "rev-vdW-DF2 force constants of an adsorbate by finite differences in our DFT code (117 atoms): 222 s on 16 vCPUs (Intel Xeon)."]}